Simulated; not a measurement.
{"formula": "RhPt12Cu3", "space_group": "P4/mmm", "property": "magnetic ground state among collinear orders", "method": {"name": "r²SCAN", "program": "dft", "known_error": "On metals with no moment on V to Ni or in an f shell in our tests, it told rightly whether a magnet has a net moment or is an antiferromagnet in 4 of 7, gave moments to 7 of 18 that have no magnetic order, and made weak magnets' moments several times too large. Its competing phases and elements may have used any of our builds. Put on one zero, their energies agreed within 0.13 meV per atom in nine of ten, but about one magnetic run in fifty ended in another state."}, "notes": ["The moments are spins alone, and a site's is that within a sphere whose radius is about 0.4 of its atom's shortest bond.", "A label such as Pt1 counts that element's sites, in the structure's order.", "The values with spin–orbit coupling rest on a further run, with no atom moved and the spins started along c. All the others leave it out.", "The magnetic orders were compared without spin–orbit coupling, which is strong on Rh, and can change which is lowest.", "r²SCAN can give a metal moments that are too large, or that the real one lacks, and can choose the wrong order."], "caution": "Some of these results are doubtful; see the notes after them.", "values": {"magnetic_order": "ferromagnetic", "kind_of_order_is_decided_in_this_method": false, "net_moment_μB_per_formula_unit": 2.31, "magnetisation_T": 0.12, "site_moments_μB": {"Rh": 1.0, "Pt1": 0.26, "Pt3": 0.08, "Pt4": 0.23}, "spin_polarisation_at_fermi_level_percent": -12, "with_spin_orbit": {"sizes_of_spin_moments_μB": {"Rh": 0.83, "Pt": {"from": 0.01, "to": 0.18}}, "net_spin_moment_μB_per_formula_unit": 1.87}, "without_it_on_the_same_k_points": {"sizes_of_spin_moments_μB": {"Rh": 0.94, "Pt": {"from": 0.01, "to": 0.21}}, "net_spin_moment_μB_per_formula_unit": 2.07}, "list_of_orders": [{"order": "spins opposed in none of the Rh–Rh pairs at 3.88 Å and half at 15.49 Å", "energy_meV_per_magnetic_atom": -0.8}, {"order": "parallel spins", "energy_meV_per_magnetic_atom": 0}, {"order": "spins opposed in none of the Rh–Rh pairs at 3.88 Å and all at 15.49 Å", "energy_meV_per_magnetic_atom": 15.3}, {"order": "spins opposed in all of the Rh–Rh pairs at 3.88 Å and none at 15.49 Å (0.6 μB on Rh)", "energy_meV_per_magnetic_atom": 75}]}, "structure": {"cell": {"a": 3.879, "c": 15.49}, "sites": [["Rh", "1a", 0, 0, 0], ["Pt", "1c", 0.5, 0.5, 0], ["Pt", "1d", 0.5, 0.5, 0.5], ["Pt", "2h", 0.5, 0.5, 0.2522], ["Pt", "4i", 0, 0.5, 0.1276], ["Pt", "4i", 0, 0.5, 0.3758], ["Cu", "1b", 0, 0, 0.5], ["Cu", "2g", 0, 0, 0.2519]], "relaxed_in": "r²SCAN", "starting_structure": "a calculated one from the Alexandria database"}, "ground_state": {"method": "r²SCAN", "program": "dft", "energy_above_hull_meV_per_atom": 5}, "notes_on_the_results": {"notes": ["By their coarse meshes of k-points, the list's energies can be several meV off.", "The polarisation is averaged over about 0.1 eV, and is negative since it favours the minority spin.", "The magnetic order is undecided, since the lowest states are too close to rank with confidence. One of them has opposed spins and no net moment, and the values are for another.", "No state is clearly lower than this one, of those found from eight collinear starts. The list's distances and energies, per Rh, are from rougher runs with fewer k-points, on the structure relaxed from parallel spins. With the full k-points, and relaxed only where that promised a gain, the best other state lies 1.1 meV per Rh lower. That is so slight that parallel spins are shown by convention. The list leaves out further states, from +75 up."]}}